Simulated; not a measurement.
{"formula": "LaMgPd2Ga2", "space_group": "P-3m1", "property": "relaxed structure and formation energy", "method": {"name": "r²SCAN", "program": "dft", "known_error": "On alloys and other crystals with few anions or none in our tests, it missed measured formation enthalpies by 0.05 eV per atom and volumes by 1.5% on average. Its competing phases and elements may have used any of our builds. Put on one zero, their energies agreed within 0.13 meV per atom in nine of ten, but about one magnetic run in fifty ended in another state."}, "notes": ["A learned potential took the relaxation's first steps, and DFT finished it. No distortion of lower symmetry was looked for, except any that an order of spins or orbitals brings, so the crystal may be unstable against one.", "The hull is built from a list of measured and predicted phases of these elements, in the same method. Most of those were relaxed by a learned potential and then loosely by DFT, which in a few left the potential's cell as it was.", "In our tests the cohesive energies of 22 transition metals missed by 0.4 eV per atom on average, and a compound carries its elements' errors in proportion.", "The states at the Fermi level are averaged over about 0.1 eV.", "Our list of phases has no other structure of this formula, so none was compared."], "structure": {"cell": {"a": 4.372, "c": 7.158}, "sites": [["La", "1a", 0, 0, 0], ["Mg", "1b", 0, 0, 0.5], ["Pd", "2d", "1/3", "2/3", 0.3536], ["Ga", "2d", "1/3", "2/3", 0.7195]], "relaxed_in": "r²SCAN", "before_relaxation": {"source": "a calculated one from the Alexandria database", "space_group": "P-3m1", "cell": {"a": 4.421, "c": 7.085}, "sites": [["La", "1a", 0, 0, 0], ["Mg", "1b", 0, 0, 0.5], ["Pd", "2d", "1/3", "2/3", 0.345], ["Ga", "2d", "1/3", "2/3", 0.7226]]}}, "values": {"formation_energy_eV_per_atom": -0.785, "energy_above_hull_meV_per_atom": 24, "cohesive_energy_eV_per_atom": 4.04, "band_gap_eV": 0.0, "states_at_fermi_level_per_eV_per_atom": 0.47, "unenhanced_sommerfeld_coefficient_mJ_per_K2_per_mol_of_atoms": 1.1, "density_g_per_cm3": 7.23, "volume_Å3_per_atom": 19.75, "magnetic_order": "none", "dimensions_of_bonding": 3, "is_polar": false, "nearest_neighbours_Å": {"Pd–Ga": 2.58, "Mg–Pd": 2.73, "La–Ga": 3.22}, "neighbours": {"La": "6 Ga at 3.22 Å, 6 Pd at 3.57 Å and 2 Mg at 3.58 Å", "Mg": "6 Pd at 2.73 Å, 6 Ga at 2.97 Å and 2 La at 3.58 Å", "Pd": "4 Ga (3 at 2.58 and 1 at 2.62 Å), 3 Mg at 2.73 Å, 3 Pd at 3.28 Å and 3 La at 3.57 Å", "Ga": "4 Pd (3 at 2.58 and 1 at 2.62 Å), 3 Mg at 2.97 Å and 3 La at 3.22 Å"}, "lowest_mixture_of_other_formulas": [{"formula": "La2Pd3Ga5", "space_group": "Ibam", "share_of_atoms": 0.417, "formation_energy_eV_per_atom": -0.854, "structure_is_from": "Alexandria"}, {"formula": "MgPd", "space_group": "Pm-3m", "share_of_atoms": 0.333, "formation_energy_eV_per_atom": -0.717, "structure_is_from": "the Materials Project"}, {"formula": "LaGa2", "space_group": "P6/mmm", "share_of_atoms": 0.125, "formation_energy_eV_per_atom": -0.819, "structure_is_from": "the Materials Project"}, {"formula": "LaPdGa", "space_group": "Pnma", "share_of_atoms": 0.125, "formation_energy_eV_per_atom": -0.89, "structure_is_by_analogy": true}], "energy_above_that_mixture_meV_per_atom": 24}, "notes_on_the_results": {"notes": ["The formation energy is relative to double hcp La, hcp Mg, fcc Pd (ferromagnetic in r²SCAN, unlike the real metal; the moments lower that metal by about 10 meV per Pd atom) and α-Ga.", "No lower state came from starting with parallel or opposed spins."]}, "run_times": {"relaxation_and_ground_state": ["The learned potential PET-MAD, first guess at the structure, which DFT may not use (6 atoms): 11 s on 4 vCPUs (AMD EPYC).", "r²SCAN single point, 9 runs: from 6 s (6 atoms, 100 k-points, spin-polarised) to 19 s (12 atoms, 192 k-points, spin-polarised, light settings) on 4 vCPUs (AMD EPYC), summing to 91 s.", "r²SCAN single point, 2 runs (12 atoms, spin-polarised, light settings): 13 s (160 k-points) and 18 s (256 k-points) on 16 vCPUs (AMD EPYC).", "r²SCAN relaxation (6 atoms, 450 k-points, 6 steps): 21 s on 4 vCPUs (AMD EPYC).", "r²SCAN single point with band energies (6 atoms, 450 k-points, bands at 237 k-points): 21 s on 4 vCPUs (AMD EPYC).", "Together these used 18 vCPU-minutes."]}}